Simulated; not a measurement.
{"material": "amorphous Hf₇₆Y₁₈La₆ oxynitride with 24% N", "nominal_atomic_percent": {"Hf": 28.37, "La": 2.24, "N": 15.04, "O": 47.63, "Y": 6.72}, "how_its_cells_were_made": "The learned potential PET-MAD-S 1.6 cooled 6 melts of about 100 atoms (starting temperature 4300 to 4500 K) at 95 to 300 K/ps, with its pressure corrected to DFT's, to 45% of their starting temperature, and then to 300 K in a few ps. VASP, in r²SCAN+rVV10 without spin, then relaxed each glass's atoms and volume at 0 K. Springs kept the hot anions from pairing. So fast a quench leaves more disorder than a real glass has, and the composition may really crystallise or unmix.", "cell": "Number 6 of 6. One cell's values scatter about the glass's.", "atoms_in_the_cell": {"Hf": 29, "La": 2, "N": 15, "O": 49, "Y": 7}, "structure": {"method": "A learned potential's quench, last relaxed in r²SCAN+rVV10 by our DFT code.", "cubic_cell_side_angstrom": 11.122, "positions_angstrom": {"Hf": [[6.3, 5.7, 2.42], [4.0, 6.07, 5.6], [1.96, 0.63, 2.88], [4.65, 0.68, 1.26], [7.19, 10.94, 6.79], [7.63, 1.24, 9.99], [7.21, 9.59, 0.63], [7.76, 9.43, 3.95], [2.7, 1.29, 9.73], [9.61, 4.45, 2.9], [1.58, 5.5, 3.45], [8.74, 4.28, 11.02], [1.63, 9.55, 0.03], [5.69, 3.77, 10.5], [5.21, 9.87, 9.05], [5.07, 2.57, 7.07], [3.19, 3.82, 0.79], [10.88, 2.5, 8.41], [4.35, 11.06, 5.27], [1.41, 8.88, 4.83], [10.55, 1.04, 0.54], [9.77, 8.23, 6.04], [4.57, 7.23, 10.66], [10.39, 4.66, 5.97], [4.81, 3.15, 3.6], [7.88, 3.56, 7.8], [7.93, 1.71, 2.18], [7.07, 5.75, 5.47], [0.94, 5.93, 0.13]], "La": [[4.05, 8.46, 2.76], [10.15, 1.17, 4.86]], "N": [[8.12, 5.16, 1.67], [0.61, 1.26, 9.96], [6.38, 8.4, 10.26], [4.18, 2.25, 10.9], [0.62, 4.18, 7.57], [0.38, 4.01, 4.4], [8.14, 8.6, 2.12], [9.08, 2.71, 9.44], [4.24, 5.18, 10.3], [0.42, 9.2, 6.63], [6.16, 4.5, 4.12], [4.32, 2.0, 5.25], [1.48, 6.65, 9.46], [8.51, 0.36, 0.5], [2.38, 7.14, 4.3]], "O": [[7.19, 2.74, 0.36], [7.28, 4.92, 9.68], [9.72, 2.95, 1.19], [4.25, 8.13, 8.84], [3.22, 4.46, 4.2], [5.32, 7.06, 1.37], [1.65, 9.74, 3.01], [7.92, 7.77, 5.21], [8.84, 2.69, 3.63], [2.67, 0.16, 0.79], [3.09, 2.29, 8.06], [3.12, 9.56, 5.73], [10.85, 6.58, 6.25], [11.03, 1.01, 7.14], [0.91, 7.83, 0.79], [2.79, 6.65, 6.99], [3.93, 11.04, 3.25], [3.81, 4.29, 6.7], [8.43, 0.13, 3.35], [2.44, 5.53, 1.63], [6.17, 10.32, 4.93], [8.26, 11.09, 8.57], [10.48, 8.69, 4.15], [3.2, 10.53, 9.31], [3.39, 8.56, 0.43], [8.84, 10.25, 5.8], [5.09, 0.26, 7.29], [11.0, 5.89, 2.27], [5.93, 1.72, 2.51], [5.13, 4.25, 1.6], [5.72, 10.09, 1.77], [5.69, 6.63, 6.68], [9.47, 2.99, 6.65], [6.21, 2.57, 8.93], [6.47, 9.26, 7.63], [10.19, 5.58, 10.5], [1.66, 3.99, 10.67], [0.12, 1.22, 2.42], [9.23, 8.16, 8.06], [5.47, 6.95, 4.04], [11.0, 10.21, 0.83], [8.53, 5.49, 7.26], [7.14, 1.79, 6.71], [3.17, 2.35, 2.31], [5.9, 0.07, 10.55], [6.34, 4.16, 6.74], [8.93, 5.3, 4.57], [1.59, 1.04, 4.77], [0.78, 9.31, 9.42]], "Y": [[2.15, 2.97, 5.76], [10.65, 6.42, 8.5], [10.45, 10.33, 8.25], [10.38, 8.36, 2.05], [2.65, 4.95, 8.54], [2.26, 8.52, 7.97], [7.1, 7.3, 8.32]]}}, "density": {"method": "The volume that VASP's r²SCAN+rVV10 gave after the learned potential's quench.", "known_error": "It was 4% from the measured density (root mean square) in 45 oxide glasses and dense films.", "g_per_cm3": 8.53}, "thermal_conductivity": {"method": "Calculated by the harmonic theory of Allen and Feldman, in r²SCAN+rVV10 without spin, by our plane-wave PAW DFT code. That relaxed the cell's atoms again at its volume, to 0.003 eV/Å, and found its force constants by perturbation theory, at 500 eV and Γ. They were interpolated to 4×4×4 wavevectors, with the long-ranged forces of the Born charges. A mode's diffusivity sums its couplings to the others by the heat flux, and we gave that sum's delta function a Gaussian's standard deviation of 1 meV, which is four spacings of the lower half of the modes. The modes have Bose–Einstein statistics, and the structure is frozen at every temperature. Anharmonicity, the long free paths of sound waves, any electrons' heat and a film's interfaces are left out.", "known_error": "It usually reads low, and it failed its check on films. For about 55 bulk oxide glasses at room temperature, it gave a median 0.8 of the measured value, and 0.65 to 1.1 for eight in ten. About a quarter of those were measured as diffusivities, which we multiplied by our own heat capacities. For 19 oxide and nitride films the median was 0.8 too, but that range was 0.5 to 1.6, and it predicted the changes between one laboratory's films no better than assuming none. In–Zn and In–Ga–Zn oxides read 0.45 to 0.75, and no oxide of Hf or Zr could be checked. Other temperatures are nearly unchecked, and the cold values can be much lower still, as Si₃N₄'s was at 100 K.", "cautions": ["Some of these results are doubtful; see the notes after them."], "at_300_k_w_per_m_k": 0.767, "along_x_y_and_z_at_300_k_w_per_m_k": [0.816, 0.711, 0.775], "by_temperature_w_per_m_k": {"100 K": 0.414, "150 K": 0.547, "200 K": 0.645, "250 K": 0.716, "300 K": 0.767, "400 K": 0.83, "500 K": 0.866, "600 K": 0.887}, "notes_on_the_results": {"cautions": ["In this cell, some interpolated modes away from Γ are imaginary, and are left out."]}}, "dielectric_response": {"method": "Perturbation theory in r²SCAN+rVV10 by our DFT code, on a shifted 2×2×2 mesh, with the ions' part from the harmonic modes at Γ. One soft mode can dominate that part in a cell.", "known_error": "These weren't themselves checked against measurements. In 356 oxide cells both constants were a median 2% above those of a method in VASP, whose static constant erred by about 25% against measured oxides. That one was 1.6 to 1.8 times too high for five of nine films with much La or Zr, and only 0.4 to 0.6 of the four highest measured constants, those of Nb₂O₅, SrTa₂O₆, LaLuO₃ and a bismuth borate.", "electronic_dielectric_constant": 4.89, "static_dielectric_constant": 22.6, "mean_born_charges_e": {"Hf": 4.76, "La": 4.32, "N": -3.15, "O": -2.59, "Y": 3.88}}, "notes_on_the_results": {"remarks": ["2 of the 6 melts showed Bragg peaks at first, and ended amorphous only when cooled again, faster."]}, "run_times": ["r²SCAN+rVV10 relaxation, perturbation theory with a field and Allen–Feldman sums in our DFT code (102 atoms): 925 s on 16 vCPUs (AMD EPYC)."]}